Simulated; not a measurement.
{"formula": "AgSbO3", "space_group": "C2/m", "property": "Mössbauer parameters", "of": {"nucleus": "121Sb"}, "method": {"name": "r²SCAN", "program": "dft", "known_error": "In our tests its isomer shifts missed 16 measured ones by 0.5 mm/s on average, and its quadrupole couplings missed 83 measured ones of various elements, three of them Sb's, by 10% in the median."}, "notes": ["The parameters are for atoms at rest. Velocities are for the γ ray of 37.13 keV. The coupling is eQVzz, for the ground level's tabulated quadrupole moment Q of −543 mb (Stone, IAEA, INDC(NDS)-0833, 2021).", "The isomer shift is against InSb, from the density at the nucleus by a straight line that is fitted to the measured shifts of 16 sites. In our tests that line put InSb itself at +0.47 mm/s, and not at zero. How well it ranks similar crystals hasn't been tested.", "Spin–orbit coupling is left out, which can move the gradients at and beside Sb. In our tests it moved some heavy elements' by next to nothing, and Bi's in Bi₂Se₃ by over half.", "The remaining notes are on the crystal's structure and ground state.", "r²SCAN puts Cu's and Ag's filled d levels too high, so such a compound's gap is typically 0.8 to 1.5 eV too narrow, and can close."], "structure": {"cell": {"a": 5.392, "b": 9.199, "c": 6.249, "beta": 114.16}, "sites": [["Ag", "4i", 0.2124, 0, 0.4089], ["Sb", "4g", 0, 0.3303, 0], ["O", "4i", 0.2931, 0, 0.8045], ["O", "8j", 0.2157, 0.3104, 0.8068]], "relaxed_in": "r²SCAN", "starting_structure": "a calculated one from the Open Quantum Materials Database"}, "values": {"sites": {"Sb": {"isomer_shift_mm_per_s": 7.54, "quadrupole_coupling_mm_per_s": -1.91, "Vzz_1e21_V_per_m2": 4.36, "asymmetry": 0.65, "Vzz_axis": "at 55° to its shortest bond (to O)"}}}, "ground_state": {"method": "r²SCAN", "program": "dft", "energy_above_hull_meV_per_atom": 10, "magnetic_order": "none"}, "notes_on_the_results": {"notes": ["By Löwdin's projections, Sb's valence shell holds 1.01 s and 1.76 p electrons, of which the p orbital along the axis of Vzz holds 0.58 electrons, and the two across it 0.59 each on average. These counts move charge from anions to cations, so they compare only between sites with like neighbours, and to about 0.03 electron. In our tests an imbalance of under 0.2 electron followed the gradient poorly. In a few test crystals an s electron was worth about −19 mm/s of shift, and a p electron +1.", "The remaining notes are on the crystal's structure and ground state.", "The crystal lies 10 meV per atom above another structure of this formula, a measured one (COD 4336321) in space group Fd-3m."]}, "run_times": {"this_property": ["r²SCAN single point with electric field gradients (10 atoms, 294 k-points): 7 s on 4 vCPUs (AMD EPYC).", "r²SCAN single point (10 atoms, 294 k-points): 11 s on 4 vCPUs (AMD EPYC).", "Together these used 72 vCPU-seconds."]}}